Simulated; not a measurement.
{"formula": "CaCrF5", "space_group": "C2/c", "property": "relaxed structure and formation energy", "method": {"name": "r²SCAN+U (U = 1 eV on Cr)", "program": "dft", "known_error": "On oxides and halides with a U in our tests, it missed measured formation enthalpies by 0.03 eV per atom and volumes by 1% on average. Its competing phases and elements may have used any of our builds. Put on one zero, their energies agreed within 0.13 meV per atom in nine of ten, but about one magnetic run in fifty ended in another state."}, "notes": ["The hull is built from a list of measured and predicted phases of these elements, in the same method. Most of those were relaxed by a learned potential and then loosely by DFT, which in a few left the potential's cell as it was.", "The energies of the metals with a U, and of O₂, F₂ and Cl₂, each have a shift that is fitted to measured formation enthalpies.", "In our tests on fluorides of Cr and Co, the method favoured the metal's higher valence by about 0.2 eV per metal atom, which bears on the energy above the hull.", "A label such as F1 counts that element's sites, in the structure's order.", "The formation energy is relative to fcc Ca, Cr's fitted energy and F₂'s fitted energy.", "In our tests on five chlorides and bromides, the gap in r²SCAN with a U was up to 1.5 eV too narrow. We have tested no fluoride, whose gap may be several eV too narrow.", "r²SCAN+U can choose the wrong magnetic order, or give one to a crystal that really has none."], "caution": "Some of these results are doubtful; see the notes after them.", "structure": {"cell": {"a": 8.965, "b": 6.46, "c": 7.534, "beta": 114.89}, "sites": [["Ca", "4e", 0, 0.4554, 0.25], ["Cr", "4a", 0, 0, 0], ["F", "4e", 0, 0.0755, 0.25], ["F", "8f", 0.0121, 0.2932, 0.9711], ["F", "8f", 0.23, 0.0216, 0.6185]], "relaxed_in": "r²SCAN+U (U = 1 eV on Cr)", "before_relaxation": {"source": "a calculated one from the Open Quantum Materials Database", "space_group": "C2/c", "cell": {"a": 8.507, "b": 6.152, "c": 7.326, "beta": 114.17}, "sites": [["Ca", "4e", 0, 0.4607, 0.25], ["Cr", "4a", 0, 0, 0], ["F", "4e", 0, 0.0836, 0.25], ["F", "8f", 0.0673, 0.2945, 0.9901], ["F", "8f", 0.2254, 0.0995, 0.6311]]}}, "values": {"formation_energy_eV_per_atom": -3.557, "energy_above_hull_meV_per_atom": 7, "band_gap_eV": 3.37, "gap_is_direct": true, "least_direct_gap_eV": 3.37, "density_g_per_cm3": 3.14, "volume_Å3_per_atom": 14.14, "magnetic_order": "antiferromagnetic", "kind_of_order_is_decided_in_this_method": true, "net_moment_μB_per_formula_unit": 0.0, "dimensions_of_bonding": 3, "is_polar": false, "nearest_neighbours_Å": {"Cr–F": 1.88, "Ca–F": 2.2}, "neighbours": {"Ca": "7 F at 2.20 to 2.45 Å [distorted CaF₇ pentagonal bipyramid]", "Cr": "6 F (2 at 1.88, 2 at 1.92 and 2 at 1.95 Å) [CrF₆ octahedron, angles 83 to 97°]", "F1": "2 Cr at 1.95 Å (151° apart) and 1 Ca at 2.45 Å", "F2": "1 Cr at 1.92 Å and 2 Ca at 2.30 and 2.39 Å", "F3": "1 Cr at 1.88 Å and 1 Ca at 2.20 Å"}, "shortest_distances_of_other_pairs_Å": {"Ca–Cr": 3.49, "Cr–Cr": 3.77, "Ca–Ca": 3.81}, "lowest_mixture_of_other_formulas": [{"formula": "CrF3", "space_group": "R-3c", "share_of_atoms": 0.571, "formation_energy_eV_per_atom": -3.044, "structure_is_from": "the Materials Project"}, {"formula": "CaF2", "space_group": "Fm-3m", "share_of_atoms": 0.429, "formation_energy_eV_per_atom": -4.259, "structure_is_from": "the Materials Project"}], "energy_above_that_mixture_meV_per_atom": 7}, "measured": ["Measured at an unlisted temperature: a = 9.005 Å, b = 6.472 Å, c = 7.533 Å and β = 115.85° (Wu and Brown, Materials Research Bulletin 8, 593, 1973; COD 1525475). The relaxed volume is 0.2% larger. In the measured cell, the relaxed fractional coordinates put every atom within 0.03 Å of its measured place.", "Measured: volume 14.11 Å³/atom (diffraction)."], "notes_on_the_results": {"notes": ["DFT reaches this structure both by itself and after a learned potential has taken the relaxation's first steps. No distortion of lower symmetry was looked for, except any that an order of spins or orbitals brings, so the crystal may be unstable against one.", "The crystal's relaxation moved far from the starting structure.", "Through its 7 F, Ca shares edges with 2 Ca and 2 Cr, and corners with 4 Cr. Through its 6 F, Cr shares edges with 2 Ca, and corners with 4 Ca and 2 Cr (Cr–F–Cr 151°).", "Another structure of this formula, one from the Materials Project in space group P2_1/c, lies 1 meV per atom above the crystal, which counts as a tie, and its volume is about 2% smaller.", "The relaxed crystal is itself among the listed phases, one from the Materials Project, and the Materials Project or the COD lists a sample in its space group.", "Occupations of the d shells' natural orbitals, out of 1 for each spin, with U = 1 eV on Cr: Cr, majority 0.98, 0.97 × 2, 0.25, 0.21 and minority 0.21, 0.18, 0.10, 0.09, 0.07.", "The band gap is direct, at the zone-boundary point k = (1, 0, 0). Here k is in the reciprocal axes of the conventional cell."]}, "run_times": {"relaxation_and_ground_state": ["The learned potential PET-OMat, first guess at the structure, which DFT may not use (14 atoms): 16 s on 4 vCPUs (AMD EPYC).", "r²SCAN+U single point, 9 runs: from 12 s (14 atoms, 36 k-points, light settings) to 37 s (28 atoms, 18 k-points, spin-polarised, light settings) on 4 vCPUs (Intel Xeon), summing to 3.4 min.", "r²SCAN+U single point, 6 runs (spin-polarised): from 5 s (28 atoms, 24 k-points, light settings) to 26 s (14 atoms, 245 k-points) on 16 vCPUs, summing to 77 s.", "r²SCAN+U relaxation, 2 runs (14 atoms, spin-polarised): 7 s (48 k-points, 5 steps) and 11 s (45 k-points, 6 steps) on 16 vCPUs.", "r²SCAN+U single point with band energies, 3 runs (14 atoms, 245 k-points, spin-polarised): from 17 s (bands at 50 k-points) to 28 s (bands at 189 k-points) on 16 vCPUs (AMD EPYC), summing to 68 s.", "Together these used 58 vCPU-minutes."]}}